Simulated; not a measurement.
{"formula": "Ta3N5", "space_group": "Cmcm", "property": "a dopant's or impurity's charge states, levels and formation energy", "of": {"defect": "Au on Ta's site", "site": ["Ta", "8f", 0, 0.1334, 0.56]}, "series": ["Guests on Ta's site in Ta3N5 (Cmcm)", "Au on Ta's site in different crystals"], "results": {"r²SCAN": {"method": {"name": "r²SCAN supercell at one k-point, searched from several starting structures in PBEsol, corrected for its size, and set against HSE06's band edges, with the energies of the states that are stable or nearly so from a larger supercell of 160 atoms", "program": "VASP 6.6.1 for the supercells and the alignment of the band edges, and our DFT code for the host's permittivities, gap in HSE06 and competing phases, with our own scripts for the search, the relaxations and the size correction", "known_error": "As it's run here, against 33 measured levels of 4d and 5d metals on a site (21 in Si or Ge), this method was 0.18 eV off on average, or 14% of the gap (35% at worst), and mostly too high, where guessing mid-gap is 26% off. Any that it didn't find in the gap (5) count as at its edge. That passed our mark. The tests of the method as it's run here weren't blind: the calculation, and our rules for which values count, were refined after results on those cases had been seen, though nothing was fitted to them. Formation energies were checked only for 8 interstitial 3d metals in Si, and were 0.43 eV (16%) from measured ones on average, and mostly too low.", "formation_energies": "They are VASP's, all raised by 0.03 eV, which is our DFT code's difference from it on single points at a charge of 0, each with its own elements. That is because VASP's PAW files here are lighter."}, "values": {"host_band_gap_in_HSE06_eV": 2.27, "stable_charges": [0, -2, -4], "further_charges_may_be_stable": true, "transition_levels": [{"charges": "0/-2", "above_valence_band_eV": 1.31, "below_conduction_band_eV": 0.96}, {"charges": "-2/-4", "above_valence_band_eV": 1.5, "below_conduction_band_eV": 0.77}], "formation_energy_with_fermi_level_at_valence_band_top_eV": {"0": 7.69, "-1": 9.1, "-2": 10.3, "-3": 11.91, "-4": 13.31}, "formation_energy_with_fermi_level_in_mid_gap_eV": 7.69, "growth_for_these_energies": {"chemical_potentials_from_elements_at_0_K_eV": {"Au": 0.0, "Ta": -1.74}, "in_equilibrium_with": ["elemental Au", "solid Ta₃N₄ (structure from our own calculations)"]}, "capture_of_a_carrier": {"charge_before": -2, "captures": "hole", "zero_phonon_line_eV": 1.2, "relaxation_energy_eV": null, "mean_phonon_energy_meV": null, "huang_rhys_factor": null, "classical_barrier_to_nonradiative_capture_eV": null, "emission_peak_if_radiative_eV": null, "emission_width_at_300_K_eV": null}}, "bader_charges": {"method": "Bader's partition of r²SCAN's density in our DFT code, on VASP's structures and spins, in units of e. They are usually much smaller than formal charges.", "by_the_cell's_charge": {"0": {"guest": 1.24, "atom_that_it_replaces": 2.69, "nearest_neighbours": [{"element": "N", "count": 6, "mean_charge": -1.39}]}, "−2": {"guest": 0.84, "atom_that_it_replaces": 2.69, "nearest_neighbours": [{"element": "N", "count": 4, "mean_charge": -1.41, "in_the_perfect_crystal": -1.61}]}, "−4": {"guest": 0.28, "atom_that_it_replaces": 2.69, "nearest_neighbours": [{"element": "N", "count": 2, "mean_charge": -1.44, "in_the_perfect_crystal": -1.61}]}}}, "second_code": {"method": "Our DFT code repeated the stable states in r²SCAN as single points on VASP's structures and spins, with its own PAW files and its own energies of the elements. It then searched each for a lower electronic state, with the spin free and the atoms held. The structures, the band edges, any change in a larger supercell and any hydrogen-like estimate are taken from the first calculation, so those aren't checked.", "levels_above_valence_band": {"(0/−2)": {"VASP_eV": 1.31, "dft_eV": 1.3, "difference_as_percent_of_the_gap": -0.4}, "(−2/−4)": {"VASP_eV": 1.5, "dft_eV": 1.49, "difference_as_percent_of_the_gap": -0.7}}, "formation_energy_from_the_elements_in_mid_gap": {"VASP_eV": 9.4, "dft_eV": 9.43, "difference_as_percent": 0.3}, "search_by_charge": {"0": "It found no state more than 0.05 eV lower.", "−2": "It found no state more than 0.05 eV lower.", "−4": "It found no state more than 0.05 eV lower."}}, "g0w0": {"method": "Our DFT code ran G₀W₀ from r²SCAN, without spin–orbit coupling, on the host's own cell, with a k-mesh of 4×4×2, and on the defect's closed shells, with the supercell's 80 sites and one k-point. A closed shell's quasiparticle gives the level with the atoms held, and our own code corrects that for the cell's size, taking its charge as a point. VASP's energy of the relaxation that follows is added where an electron leaves, and subtracted where one arrives. A level that takes several electrons at once is the mean of its steps. These levels weren't converged in the cell's size or checked against measurements, and a d or f level can depend strongly on the functional from which G₀W₀ starts.", "host's_gap_eV": 2.08, "levels": {"(0/−2)": {"r²SCAN's_level_as_percent_of_HSE06's_gap": 58, "G₀W₀'s_level_above_its_valence_band_eV": 1.09, "as_percent_of_its_gap": 52, "steps": [{"from_charge": 0, "to_charge": -1, "G₀W₀'s_level_with_the_atoms_held_eV": 1.85, "r²SCAN's_relaxation_energy_eV": 0.62, "change_in_a_larger_supercell_eV": 0.01}, {"from_charge": -2, "to_charge": -1, "G₀W₀'s_level_with_the_atoms_held_eV": 0.08, "r²SCAN's_relaxation_energy_eV": 0.84, "change_in_a_larger_supercell_eV": 0.01, "doubt": "With the atoms held in the first supercell, the carrier may be mixed with its band, so this relaxation energy isn't settled, and the level is less sure."}]}, "(−2/−4)": {"r²SCAN's_level_as_percent_of_HSE06's_gap": 66, "G₀W₀'s_level_above_its_valence_band_eV": 1.35, "as_percent_of_its_gap": 65, "steps": [{"from_charge": -2, "to_charge": -3, "G₀W₀'s_level_with_the_atoms_held_eV": 2.13, "r²SCAN's_relaxation_energy_eV": 0.72, "change_in_a_larger_supercell_eV": 0.07}, {"from_charge": -4, "to_charge": -3, "G₀W₀'s_level_with_the_atoms_held_eV": 0.66, "r²SCAN's_relaxation_energy_eV": 0.5, "change_in_a_larger_supercell_eV": 0.07}]}}}}, "HSE06": {"method": {"name": "HSE06 supercell at one k-point, with the atoms relaxed from where r²SCAN left them after a search in PBEsol, and corrected for its size, with r²SCAN's changes of energy in a larger supercell of 160 atoms", "program": "Our DFT code, after the semilocal runs in VASP 6.6.1, with our own scripts for the search, the relaxations and the size correction", "known_error": "As it's run here, against 33 measured levels of 4d and 5d metals on a site (21 in Si or Ge), this method was 0.12 eV off on average, or 10% of the gap (32% at worst), and mostly too high, where guessing mid-gap is 26% off. Any that it didn't find in the gap (6) count as at its edge. That passed our mark. The tests of the method as it's run here weren't blind: the calculation, and our rules for which values count, were refined after results on those cases had been seen, though nothing was fitted to them."}, "values": {"host_band_gap_eV": 2.27, "stable_charges": [0, -2, -4], "further_charges_may_be_stable": true, "transition_levels": [{"charges": "0/-2", "above_valence_band_eV": 1.25, "below_conduction_band_eV": 1.02}, {"charges": "-2/-4", "above_valence_band_eV": 1.53, "below_conduction_band_eV": 0.74}]}}, "DD-RSH-CAM": {"method": {"name": "DD-RSH-CAM supercell at one k-point, with the atoms relaxed from where r²SCAN left them after a search in PBEsol, and corrected for its size, with r²SCAN's changes of energy in a larger supercell of 160 atoms", "program": "Our DFT code, after the semilocal runs in VASP 6.6.1, with our own scripts for the search, the relaxations and the size correction", "known_error": "As it's run here, against 31 measured levels of 4d and 5d metals on a site (21 in Si or Ge), this method was 0.17 eV off on average, or 13% of the gap (32% at worst), and mostly too high, where guessing mid-gap is 25% off. Any that it didn't find in the gap (6) count as at its edge. That passed our mark. It gave no value for 2 more. The tests of the method as it's run here weren't blind: the calculation, and our rules for which values count, were refined after results on those cases had been seen, though nothing was fitted to them."}, "values": {"host_band_gap_eV": 2.31, "stable_charges": [0, -2, -4], "further_charges_may_be_stable": true, "transition_levels": [{"charges": "0/-2", "above_valence_band_eV": 1.21, "below_conduction_band_eV": 1.1}, {"charges": "-2/-4", "above_valence_band_eV": 1.51, "below_conduction_band_eV": 0.8}]}}}, "formation_energy_from_the_elements_in_mid_gap": {"about": "The guest comes from its element at 0 K, and any atom that it replaces returns to its own, so no compound limits their chemical potentials. The Fermi level is in the middle of HSE06's gap, and each method has its own lowest charge there. The elements have r²SCAN's structures and magnetic orders in each method, but for weak moments and moves worth under 0.05 eV, and any change that r²SCAN found in a larger supercell is added in each. Unless it's noted otherwise, the r²SCAN and rev-vdW-DF2 values are VASP's, shifted by our DFT code's difference from it on single points in r²SCAN. The HSE06 value comes from the same code and supercells as its levels, with no dispersion forces. The rev-vdW-DF2 value comes from single points in VASP on r²SCAN's structures and spins, at each charge within 0.5 eV of the lowest in r²SCAN. HSE06's and rev-vdW-DF2's formation energies haven't been checked against measurements. HSE06's value rests on elemental Ta, and a hybrid is poorly suited to a metal with partly filled d bands.", "r²SCAN": {"program": "VASP, shifted towards our DFT code", "charge": 0, "energy_eV": 9.43}, "HSE06": {"program": "our DFT code", "charge": 0, "energy_eV": 9.88, "by_charge_with_fermi_level_at_valence_band_top_eV": {"0": 9.88, "−2": 12.39, "−4": 15.46}}, "rev-vdW-DF2": {"program": "VASP, shifted towards our DFT code", "charge": 0, "energy_eV": 8.86}, "agreement": {"on_the_sign": "they agree", "spread_eV": 1.02, "spread_as_percent_of_the_mean_size": 11}}, "explaining_quantities": {"about": "These are for the first supercell, and the charges that came out stable, except those whose energy is only an estimate. Each functional relaxes from the last one's structure, and stops once it's predicted to gain under 8 meV more (16 in r²SCAN, after its first step), so distances may be a few hundredths of an Å off its own minimum, or still the last one's. One k-point can split bonds that should be equal, by as much as 6% for a soft centre in a narrow gap, and so a splitting of that size doesn't show a real distortion. A guest's move off its site may be false too. Orbitals are Kohn–Sham ones at the supercell's one k-point, which misses the band edges, and count from that functional's own valence-band top with no correction for the cell's charge, so they aren't transition levels. The nearest atoms needn't all be bonded.", "host_band_edges_on_r²SCAN's_structure_with_the_mean_potentials_aligned": {"r²SCAN": {"valence_band_top_eV": 0.0, "conduction_band_bottom_eV": 1.58}, "HSE06": {"valence_band_top_eV": -0.42, "conduction_band_bottom_eV": 1.85}}, "host_static_permittivity_in_r²SCAN_principal_values": [33.6, 38.1, 57.0], "r²SCAN": {"moments_and_shares": "within VASP's atomic spheres", "nearest_atoms_of_the_replaced_atom_Å": {"N": [1.95, 2.03, 2.04, 2.04, 2.23, 2.26]}, "by_charge": {"0": {"no_atom_moved_in_this_functional": true, "nearest_atoms_Å": {"N": [2.05, 2.06, 2.06, 2.09, 2.14, 2.18]}, "guest_off_its_site_Å": 0.09, "largest_move_of_a_host_atom_Å": 0.08, "the_cell's_moment_μB": 0, "highest_filled_orbital": {"eV": -0.25, "percent_on_the_guest": 1}, "lowest_empty_orbital": {"eV": 1.33, "percent_on_the_guest": 31}}, "-2": {"nearest_atoms_Å": {"N": [2.0, 2.0, 2.17, 2.18, 2.66], "Ta": [2.82]}, "guest_off_its_site_Å": 0.62, "largest_move_of_a_host_atom_Å": 0.56, "the_cell's_moment_μB": 0, "highest_filled_orbital": {"eV": 0.0, "percent_on_the_guest": 22}, "lowest_empty_orbital": {"eV": 1.44, "percent_on_the_guest": 30}}, "-4": {"nearest_atoms_Å": {"N": [1.99, 1.99, 2.71, 2.77], "Ta": [2.78, 3.05]}, "guest_off_its_site_Å": 1.21, "largest_move_of_a_host_atom_Å": 0.6, "the_cell's_moment_μB": 0, "highest_filled_orbital": {"eV": 0.38, "percent_on_the_guest": 23}, "lowest_empty_orbital": {"eV": 2.16, "percent_on_the_guest": 0}}}}, "HSE06": {"moments_and_shares": "Hirshfeld's and Voronoi's, in our DFT code", "nearest_atoms_of_the_replaced_atom_Å": {"N": [1.95, 2.03, 2.04, 2.04, 2.23, 2.25]}, "by_charge": {"0": {"nearest_atoms_Å": {"N": [2.06, 2.06, 2.06, 2.07, 2.12, 2.18]}, "guest_off_its_site_Å": 0.11, "largest_move_of_a_host_atom_Å": 0.08, "the_cell's_moment_μB": 0, "highest_filled_orbital": {"eV": -0.28, "percent_on_the_guest": 1}, "lowest_empty_orbital": {"eV": 2.05, "percent_on_the_guest": 25}}, "-2": {"nearest_atoms_Å": {"N": [1.99, 2.0, 2.15, 2.18, 2.68], "Ta": [2.83]}, "guest_off_its_site_Å": 0.61, "largest_move_of_a_host_atom_Å": 0.53, "the_cell's_moment_μB": 0, "highest_filled_orbital": {"eV": -0.03, "percent_on_the_guest": 14}, "lowest_empty_orbital": {"eV": 2.28, "percent_on_the_guest": 22}}, "-4": {"nearest_atoms_Å": {"N": [1.99, 1.99, 2.73, 2.78], "Ta": [2.8, 3.05]}, "guest_off_its_site_Å": 1.21, "largest_move_of_a_host_atom_Å": 0.58, "the_cell's_moment_μB": 0, "highest_filled_orbital": {"eV": 0.46, "percent_on_the_guest": 20}, "lowest_empty_orbital": {"eV": 2.88, "percent_on_the_guest": 0}}}}, "DD-RSH-CAM": {"moments_and_shares": "Hirshfeld's and Voronoi's, in our DFT code", "nearest_atoms_of_the_replaced_atom_Å": {"N": [1.95, 2.03, 2.04, 2.04, 2.23, 2.25]}, "by_charge": {"0": {"nearest_atoms_Å": {"N": [2.06, 2.07, 2.07, 2.08, 2.13, 2.2]}, "guest_off_its_site_Å": 0.11, "largest_move_of_a_host_atom_Å": 0.07, "the_cell's_moment_μB": 0, "highest_filled_orbital": {"eV": -0.28, "percent_on_the_guest": 1}, "lowest_empty_orbital": {"eV": 2.04, "percent_on_the_guest": 24}}, "-2": {"nearest_atoms_Å": {"N": [1.99, 2.0, 2.16, 2.19, 2.69], "Ta": [2.83]}, "guest_off_its_site_Å": 0.61, "largest_move_of_a_host_atom_Å": 0.53, "the_cell's_moment_μB": 0, "highest_filled_orbital": {"eV": -0.05, "percent_on_the_guest": 12}, "lowest_empty_orbital": {"eV": 2.29, "percent_on_the_guest": 22}}, "-4": {"nearest_atoms_Å": {"N": [2.0, 2.0, 2.73, 2.78], "Ta": [2.81, 3.06]}, "guest_off_its_site_Å": 1.21, "largest_move_of_a_host_atom_Å": 0.59, "the_cell's_moment_μB": 0, "highest_filled_orbital": {"eV": 0.44, "percent_on_the_guest": 19}, "lowest_empty_orbital": {"eV": 2.92, "percent_on_the_guest": 0}}}}}, "structure": {"host": {"relaxed_in": "r²SCAN", "relaxed_by": "our DFT code", "cell": {"a": 3.872, "b": 10.262, "c": 10.298}, "sites": [["Ta", "4c", 0, 0.1966, 0.25], ["Ta", "8f", 0, 0.1334, 0.56], ["N", "4c", 0, 0.763, 0.25], ["N", "8f", 0, 0.047, 0.1187], ["N", "8f", 0, 0.3079, 0.0741]], "starting_structure": "a measured one from the Crystallography Open Database"}, "defect_in_r²SCAN": {"supercell_vectors_Å": [[0.0, -10.262, 0.0], [0.0, 0.0, 10.298], [-9.681, -5.131, 0.0]], "the_16_nearest_atoms_from_the_guest_by_charge_Å": {"0": [["N", 0.02, -1.96, 0.58], ["N", -1.98, 0.52, 0.14], ["N", 1.99, 0.51, 0.13], ["N", 0.0, -0.95, -1.86], ["N", 0.0, 1.69, -1.31], ["N", 0.01, 1.01, 1.94], ["Ta", 0.01, -2.84, -1.22], ["Ta", -1.94, 1.66, 1.95], ["Ta", 1.98, 1.66, 1.94], ["Ta", -0.01, 0.57, -3.2], ["Ta", -1.96, 2.31, -1.23], ["Ta", 1.98, 2.3, -1.24], ["N", -1.98, 3.2, 0.6], ["N", 2.0, 3.19, 0.6], ["N", 0.01, -1.92, 3.31], ["Ta", -3.88, -0.12, -0.03]], "-2": [["N", -0.95, -1.73, 0.33], ["N", 1.61, 1.17, -0.21], ["N", -0.19, -0.54, -2.09], ["N", -0.36, 1.32, 1.7], ["N", -2.44, 1.04, -0.17], ["Ta", -0.47, -2.35, -1.48], ["N", -0.42, 2.32, -1.85], ["Ta", 1.54, 2.12, 1.66], ["N", -0.39, -1.54, 3.03], ["Ta", -2.34, 2.01, 1.59], ["Ta", 3.47, 0.37, -0.31], ["Ta", 1.5, 2.76, -1.57], ["Ta", -0.49, -3.1, 1.68], ["Ta", -0.42, 1.01, -3.43], ["Ta", -0.41, 0.32, 3.65], ["N", 1.48, -2.96, -1.65]], "-4": [["N", 1.25, 1.49, -0.41], ["N", -1.39, -1.42, 0.07], ["N", -0.82, 2.02, 1.62], ["N", -0.92, -0.26, -2.6], ["Ta", -0.9, -1.94, -1.78], ["Ta", 1.09, 2.47, 1.42], ["N", -0.83, -1.2, 2.75], ["N", -2.83, 1.36, -0.38], ["Ta", 3.06, 0.7, -0.53], ["Ta", -0.9, -2.76, 1.39], ["N", 3.1, -1.17, 0.08], ["N", 1.06, -2.61, -1.91], ["N", -0.82, 2.64, -2.07], ["Ta", -0.83, 0.68, 3.31], ["N", 1.12, 1.29, 3.26], ["Ta", 1.07, 3.07, -1.77]]}}}, "notes": {"on all the methods": ["Charges from 0 to −4 were calculated, in a supercell of 80 atoms whose images lie 10.3 Å apart. There, at one mean-value k-point, away from Γ, VASP relaxed 129 defect structures with PBEsol, and then, with r²SCAN, the best at each charge that the defect held. A relaxation stops, often at its first step in the second functional, once it is predicted to gain under 4 meV more in the first or 8 meV in the second (16 after its first step), and that gain is counted. One that runs out of steps may have up to 50 meV left. The size correction (after Kumagai and Oba) uses a static permittivity of 34 to 57 by axis. Of the structures in PBEsol, 60 began from random distortions on the reported site, at charges of 0, −1, −2, −3 and −4. Where PBEsol left other forms near the best there, the lowest few were relaxed in r²SCAN too. Last, eight in PBEsol began from the best structure of a nearby charge. That stage found no clearly lower state that is counted. Since the first supercell's size can decide between close structures, one more of them, at a charge of −2, was relaxed in r²SCAN in a larger one too. No clearly lower state came of that. Each of two sites of Ta had its own search through the charges. The numbers here are for the site Ta2, on which the defect costs least in r²SCAN, to within 0.05 eV, at a charge of 0.", "The levels on the other site are only for information, and are from r²SCAN's energies in the first supercell, counted from HSE06's valence-band top.", "Only the nearest neighbours are listed, so longer bonds may be left out.", "An element's sites are numbered in the order in which the structure lists them.", "Every value leaves out spin–orbit coupling, which in r²SCAN hardly changes the host's gap. It is strong in the 5d shell of Au, so any level or spin that involves that shell is less sure.", "The host was relaxed with its symmetry kept. On a coarser k-mesh that both codes took, VASP's gap with the supercell's PAW files differs from our DFT code's in HSE06 by −0.074 eV (−3.2%), and in DD-RSH-CAM by −0.147 eV (−6.4%). The conduction-band bottom is set by our DFT code's gap, so depths below it from VASP's cells would change by as much against VASP's own.", "DD-RSH-CAM's share of exact exchange comes from the electronic permittivity in r²SCAN, and wasn't made self-consistent. Fitted to the screening in the random-phase approximation on r²SCAN's bands, its inverse range is 1.43 Å⁻¹.", "The search can still miss a lower structure. In 91 settled defects of a random sample, twelve further random starting structures at each charge that they held lowered the least energy at some Fermi level by over 0.1 eV in 11, in r²SCAN's first supercell. The median of those falls was 0.4 eV (17% of the gap), and the largest 1.9 eV. Counting unstable charges too, 27 of 424 states fell by over 0.1 eV. This record's values include no such further random structures.", "To scale any error here, 0.1 eV is 4.4% of this crystal's gap in HSE06. The tests and other runs of ours that the methods' notes cite mostly used earlier builds of the programs."], "on r²SCAN": ["Aligned by the mean electrostatic potential, HSE06's valence-band top lies 0.42 eV below r²SCAN's, and its conduction-band bottom 0.26 eV above r²SCAN's, whose gap is 1.58 eV with the supercell's settings. Unless it is said below, a deep level stays put while those edges move, so its depth changes by that edge's shift.", "With r²SCAN, VASP also relaxed the states that are stable or nearly so in a larger supercell, of 160 atoms whose images lie 12.9 Å apart, and corrected them likewise. That changed their energies by +0.01 eV at 0, +0.03 eV at −1, +0.04 eV at −2, +0.11 eV at −3 and +0.18 eV at −4. The results include those changes, while the structures and the relaxation that follows a capture are the first cell's. Any other charge takes the change of the nearest one that was repeated. Counting from the valence-band top, the first cell alone gave (0/−2) at 1.30 eV; (−2/−4) at 1.44 eV.", "The level (0/−2) takes more than one electron at once (negative U), and there the charge −1 lies 0.11 eV higher. The level (−2/−4) takes more than one electron at once, but there the charge −3 lies 0.10 eV higher, so near that a negative U isn't shown.", "At a charge of −2, it has 4 N at 2.00 to 2.18 Å, where Ta had 6 N at 1.95 to 2.26 Å (of which 2 N are now 2.66 to 3.00 Å away), and lies 0.6 Å off the site. At a charge of 0, it has 6 N at 2.05 to 2.18 Å, where Ta had 6 N at 1.95 to 2.26 Å. At a charge of −4, it has 2 N at 1.99 Å, where Ta had 6 N at 1.95 to 2.26 Å (of which 4 N are now 2.71 to 3.46 Å away), and lies 1.2 Å off the site.", "By these energies the crystal can't form from N₂ at 1000 K and 1 bar (−1.03 eV for N), so the growth that needs the least of that gas is taken, whether or not it is the best.", "At a charge of −2 the defect can capture a hole from the valence-band top, which frees 1.20 eV. The atoms then move, by 10.5 amu^½ Å in mass-weighted distance. Any error in HSE06's gap passes into these energies. This capture is at the level (−1/−2), 1.20 eV above the valence-band top and 1.07 eV below the conduction-band bottom. That isn't among the levels above, since the state at a charge of −1 misses being stable by 0.11 eV where it comes nearest. In that state, with one unpaired electron and 53% of the atoms' spin on one Au and one N, it has 5 N at 2.03 to 2.22 Å, where Ta had 6 N at 1.95 to 2.26 Å (of which 1 N is now 2.48 Å away). With the atoms held, the captured hole's level lies near its band as the supercell's own run has that, which needn't be at the edge from which these energies count. So it may be mixed with that band's states, which would weaken the forces, and the relaxation energy, the phonons' energy, the Huang–Rhys factor, the barrier and any emission aren't settled. This isn't the light of a transition within Au's own d or f shells, which wasn't calculated. In our tests of an earlier version of this method in GaN, emission peaks were 0.15 to 0.9 eV too low, or 4 to 26% of its gap.", "Where Au has a partly filled d or f shell, its levels are less sure, since r²SCAN misplaces such a shell. No run was made at a positive charge, since the search stops where PBEsol shows no level of the defect's own for more holes, so such a state isn't ruled out.", "The chemical potentials rest on energies at 0 K in r²SCAN, by our DFT code, of the elements, the host and any competing phases, each relaxed within its symmetry and searched for lower magnetic states in small cells. Those phases were picked from lists of known and predicted crystals by earlier calculations and learned potentials' estimates, so one may have been missed. Unmeasured cells that seem to be only the host with a little of the guest weren't counted.", "The potentials depend on a compound of which our lists have no measured structure. If it isn't really so stable, the defect would usually cost less."], "on HSE06": ["Our DFT code then relaxed the perfect cell and six of the defect's structures in HSE06, on the same lattice. The perfect cell's atoms moved by up to 0.01 Å, which gained 0.03 eV, and the defect's structures were given the same moves beforehand. The valence-band top and the gap of 2.27 eV are HSE06's by our DFT code for the crystal's own cell, whose atoms were relaxed likewise, but on a k-mesh and with its symmetry kept. That hardly changed the gap.", "At each structure's end our DFT code searched for a lower electronic state, with the net spin free. The atoms were held in that search, so it can miss a state that is lower only once they have moved. For the states that count it found none more than 0.03 eV lower.", "With r²SCAN, VASP also relaxed the states that are stable or nearly so in a larger supercell, of 160 atoms whose images lie 12.9 Å apart, and corrected them likewise. That changed their energies by +0.01 eV at 0, +0.03 eV at −1, +0.04 eV at −2, +0.11 eV at −3 and +0.18 eV at −4. HSE06 wasn't run in that cell, and its energies at those charges are given the same changes. Any other charge takes the change of the nearest one that was repeated.", "As the Fermi level rises through the gap, the defect's charge goes from 0 to −2, then −4. (0/−2) lies 1.25 eV above the valence-band top and 1.02 eV below the conduction-band bottom. It takes more than one electron at once (negative U), and there the charge −1 lies 0.10 eV higher. (−2/−4) lies 1.53 eV above the valence-band top and 0.74 eV below the conduction-band bottom. It takes more than one electron at once (negative U), and there the charge −3 lies 0.10 eV higher. No positive state was found to be stable in the gap.", "Counting from the valence-band top, the study from r²SCAN's energies, in the same gap, has (0/−2) at 1.31 eV; (−2/−4) at 1.50 eV.", "At a charge of −2, it has 4 N at 1.99 to 2.18 Å, where Ta had 6 N at 1.95 to 2.25 Å (of which 2 N are now 2.68 to 2.99 Å away), and lies 0.6 Å off the site. At a charge of 0, it has 6 N at 2.06 to 2.18 Å, where Ta had 6 N at 1.95 to 2.25 Å. At a charge of −4, it has 2 N at 1.99 Å, where Ta had 6 N at 1.95 to 2.25 Å (of which 4 N are now 2.73 to 3.45 Å away), and lies 1.2 Å off the site.", "The defect's own relaxation in HSE06 gained 0.01 eV at 0, 0.01 eV at −1, 0.02 eV at −2, 0.02 eV at −3 and 0.02 eV at −4.", "The following capture's numbers are only for information, and aren't settled, since one of its two states isn't counted as stable. At a charge of −2 the defect can capture a hole from the valence-band top, which frees 1.15 eV. The atoms then move, by 10.7 amu^½ Å in mass-weighted distance, and give 1.04 eV to phonons, so the emission peaks at 0.11 eV. Of that relaxation, 0.14 eV is the correction for the cell's size, mostly for the ions' polarisation beyond it. The motion and its forces are only those within the cell. By the forces that set off that motion, the phonons' mean energy is 27 meV, and so the Huang–Rhys factor is 38. That makes the band 0.40 eV wide at half its height in the cold, and 0.57 eV at 300 K. The two states' parabolas cross 0.00 eV up, which is the classical barrier to capture without light. Any error in HSE06's gap passes into these energies. This capture is at the level (−1/−2), 1.15 eV above the valence-band top and 1.12 eV below the conduction-band bottom. That isn't among the levels above, since the state at a charge of −1 misses being stable by 0.10 eV where it comes nearest. In that state, with one unpaired electron and 65% of the atoms' spin on one Au and two N, it has 6 N at 2.04 to 2.49 Å, where Ta had 6 N at 1.95 to 2.25 Å.", "Where Au has a partly filled d or f shell, its levels are less sure, since its starting structures and spins come from semilocal functionals, and a hybrid too can misplace such a shell. No run was made at a positive charge, since the search stops where PBEsol shows no level of the defect's own for more holes, so such a state isn't ruled out."], "on DD-RSH-CAM": ["Our DFT code then relaxed the perfect cell and six of the defect's structures in DD-RSH-CAM, on the same lattice. The perfect cell's atoms moved by up to 0.01 Å, which gained 0.04 eV, and the defect's structures were given the same moves beforehand. The valence-band top and the gap of 2.31 eV are DD-RSH-CAM's by our DFT code for the crystal's own cell, whose atoms were relaxed likewise, but on a k-mesh and with its symmetry kept. That widened the gap by 0.01 eV. DD-RSH-CAM's share of exact exchange falls from 100% at short range to 11% at long range, which is the inverse of the crystal's electronic permittivity, and is half way between at 0.3 Å. Where a band edge is made of d levels whose shell isn't full, DD-RSH-CAM's gap can be far too wide: by 1 to 3 eV in the monoxides from MnO to NiO (Liu et al., 2020, J. Phys.: Condens. Matter 32, 015502). In our tests it is 0.7 eV too wide in TiO₂, whose shell is empty, and in LiCoO₂, whose cobalt has no moment, it is 6.5 eV where HSE06 gives 4.2.", "At each structure's end our DFT code searched for a lower electronic state, with the net spin free. The atoms were held in that search, so it can miss a state that is lower only once they have moved. For the states that count it found none more than 0.03 eV lower.", "With r²SCAN, VASP also relaxed the states that are stable or nearly so in a larger supercell, of 160 atoms whose images lie 12.9 Å apart, and corrected them likewise. That changed their energies by +0.01 eV at 0, +0.03 eV at −1, +0.04 eV at −2, +0.11 eV at −3 and +0.18 eV at −4. DD-RSH-CAM wasn't run in that cell, and its energies at those charges are given the same changes. Any other charge takes the change of the nearest one that was repeated.", "As the Fermi level rises through the gap, the defect's charge goes from 0 to −2, then −4. (0/−2) lies 1.21 eV above the valence-band top and 1.10 eV below the conduction-band bottom. It takes more than one electron at once, but there the charge −1 lies 0.05 eV higher, so near that a negative U isn't shown. (−2/−4) lies 1.51 eV above the valence-band top and 0.80 eV below the conduction-band bottom. It takes more than one electron at once, but there the charge −3 lies 0.02 eV higher, so near that a negative U isn't shown. No positive state was found to be stable in the gap.", "Counting from the valence-band top, the study from r²SCAN's energies, in HSE06's gap of 2.3 eV, has (0/−2) at 1.31 eV; (−2/−4) at 1.50 eV. That puts (0/−2) 0.96 eV and (−2/−4) 0.77 eV below HSE06's conduction-band bottom.", "At a charge of −2, it has 4 N at 1.99 to 2.19 Å, where Ta had 6 N at 1.94 to 2.25 Å (of which 2 N are now 2.69 to 2.98 Å away), and lies 0.6 Å off the site. At a charge of 0, it has 6 N at 2.06 to 2.20 Å, where Ta had 6 N at 1.94 to 2.25 Å. At a charge of −4, it has 2 N at 2.00 Å, where Ta had 6 N at 1.94 to 2.25 Å (of which 4 N are now 2.73 to 3.45 Å away), and lies 1.2 Å off the site.", "The defect's own relaxation in DD-RSH-CAM gained 0.01 eV at 0, 0.02 eV at −1, 0.02 eV at −2, 0.03 eV at −3 and 0.03 eV at −4.", "The following capture's numbers are only for information, and aren't settled, since one of its two states isn't counted as stable. At a charge of −2 the defect can capture a hole from the valence-band top, which frees 1.16 eV. The atoms then move, by 10.7 amu^½ Å in mass-weighted distance, and give 0.99 eV to phonons, so the emission peaks at 0.17 eV. Of that relaxation, 0.13 eV is the correction for the cell's size, mostly for the ions' polarisation beyond it. The motion and its forces are only those within the cell. By the forces that set off that motion, the phonons' mean energy is 26 meV, and so the Huang–Rhys factor is 37. That makes the band 0.38 eV wide at half its height in the cold, and 0.55 eV at 300 K. The two states' parabolas cross 0.01 eV up, which is the classical barrier to capture without light. Any error in DD-RSH-CAM's gap passes into these energies. This capture is at the level (−1/−2), 1.16 eV above the valence-band top and 1.15 eV below the conduction-band bottom. That isn't among the levels above, since the state at a charge of −1 misses being stable by 0.05 eV where it comes nearest. In that state, with one unpaired electron and 65% of the atoms' spin on two N and one Au, it has 6 N at 2.05 to 2.49 Å, where Ta had 6 N at 1.94 to 2.25 Å.", "Where Au has a partly filled d or f shell, its levels are less sure, since its starting structures and spins come from semilocal functionals, and a hybrid too can misplace such a shell. No run was made at a positive charge, since the search stops where PBEsol shows no level of the defect's own for more holes, so such a state isn't ruled out."]}, "run_times": ["HSE06 single point, with a search for lower states, in our DFT code, 2 runs (80 atoms): 618 to 1,036 s each on 8 vCPUs (AMD EPYC).", "HSE06 relaxation, with a search for lower states, in our DFT code, 7 runs (80 atoms): 414 to 4,249 s each on 8 vCPUs (AMD EPYC, Intel Xeon).", "HSE06 band edges of the host in our DFT code (16 atoms): 33 s on 16 vCPUs (AMD EPYC).", "HSE06 relaxation of the host's own cell in our DFT code (16 atoms): 104 s on 8 vCPUs (AMD EPYC).", "HSE06 band edges of the host in our DFT code (16 atoms): 78 s on 8 vCPUs (AMD EPYC).", "DD-RSH-CAM single point, with a search for lower states, in our DFT code, 2 runs (80 atoms): 937 to 1,493 s each on 8 vCPUs (AMD EPYC, Intel Xeon).", "DD-RSH-CAM relaxation, with a search for lower states, in our DFT code, 7 runs (80 atoms): 778 to 7,110 s each on 8 vCPUs (AMD EPYC, Intel Xeon).", "DD-RSH-CAM band edges of the host in our DFT code (16 atoms): 43 s on 16 vCPUs (AMD EPYC).", "DD-RSH-CAM relaxation of the host's own cell in our DFT code (16 atoms): 138 s on 8 vCPUs (AMD EPYC).", "DD-RSH-CAM band edges of the host in our DFT code (16 atoms): 245 s on 8 vCPUs (Intel Xeon).", "HSE06 single point of a reference in our DFT code, 2 runs (1 atoms): 34 to 36 s each on 8 vCPUs (AMD EPYC).", "r²SCAN single point, with a search for lower states, in our DFT code, 4 runs (80 atoms): 58 to 187 s each on 8 vCPUs (AMD EPYC, Intel Xeon).", "r²SCAN single point of a reference in our DFT code, 2 runs (1 atoms): 5 to 6 s each on 8 vCPUs (AMD EPYC, Intel Xeon).", "G₀W₀ of the host in our DFT code (16 atoms): 69 s on 16 vCPUs (Intel Xeon).", "G₀W₀ of a doped supercell in our DFT code, 3 runs (80 atoms): 236 to 315 s each on 16 vCPUs (AMD EPYC, Intel Xeon)."]}